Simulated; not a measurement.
{"molecule": "Hf(NMe2)2(NEtMe)", "what": "The cross section and rate for the ionisation of bis(dimethylamido)(ethylmethylamido)hafnium by electrons, with its polarisability, in the gas", "formula": "C7H20HfN3", "ligands": {"NMe2": "dimethylamido", "NEtMe": "ethylmethylamido"}, "about": "Each species is calculated as one molecule in vacuum, in its lowest form found. Molecules are chosen to fill series, and some have never been made.", "series": ["The ions of Hf(NMe2)2X, in the gas", "The ions of Hf(NMe2)ₙ(NEtMe), in the gas", "The ions of Hf(NMe2)₃₋ₙ(NEtMe)ₙ, in the gas"], "method": {"structure": "The lowest form found of the neutral, a doublet, from starts that the learned potential OrbMol-v2 proposed. It was relaxed in ωB97X-D3(BJ), in PySCF.", "cross_section": "The binary-encounter-Bethe (BEB) model of Kim and Rudd (Phys. Rev. A 50, 3954), a formula with no fitted constant, on the binding and kinetic energies of Hartree–Fock orbitals from PySCF 2.15.1. Those are in def2-TZVP. The level with the largest share (99%) of the orbital that ωB97X-D3(BJ)'s ion lacks is moved to ωB97M-V's vertical ionisation energy, as is any that lies above that, and the others keep Hartree–Fock's energies, which are often too deep. The rates depend strongly on those levels, so they're rougher than the peak. It's the total over all the ions that a collision gives, but leaves out excitation followed by autoionisation. Orbitals of like energies are listed together. Atoms beyond Ne have that basis uncontracted, and SBKJC core potentials, after Huo and Kim (Chem. Phys. Lett. 319, 576). Ionisation from those cores is left out.", "on_G₀W₀'s_levels": "The same sum, on ωB97X-D3(BJ)'s orbitals in that basis, with their binding energies from PySCF's G₀W₀ (density-fitted, by analytic continuation), and with no level moved. Each estimates a band of the photoelectron spectrum, without spin–orbit coupling, though beyond about 20 eV a real band often breaks up into satellites. Levels that DFT puts deeper than 40 eV only keep DFT's energies, and are marked so. A level's make-up is Löwdin's, in the free atoms' orbitals. Each spin has levels of its own, which only roughly stand for the ion's multiplets.", "dipole_and_polarisability": "ωB97M-V without its VV10 term, in PySCF, with all electrons in x2c-TZVPPall and diffuse functions. The polarisability is the electronic part alone, from the dipole in small static fields."}, "checks_against_measurements": ["On 1 measured peak cross section of a transition metal's compound, BEB on Hartree–Fock's levels is off by 0.30 Å² (2.0%), but that is too few to judge. BEB on G₀W₀'s levels is off by 9.7%.", "The rates, and the cross sections away from the peak, aren't checked.", "On 23 measured first photoelectron bands of transition metals' compounds (mostly closed shells), G₀W₀ is off by a mean of 0.25 eV (2.6%) and at most 0.7 eV, which passes the limit of 5% that was set beforehand. Their deeper levels aren't checked.", "On 16 measured polarisabilities (of hydrides, halides, three metallocenes and OsO4), ωB97M-V is off by a mean of 0.31 Å³ (3.6%), which passes the limit of 6% that was set beforehand, as do its trends. It had no case like this one, so this counts as unchecked."], "vertical_ionisation_energy_eV": {"ωB97M-V": 5.38, "PBE0-D3(BJ)": 5.39, "r²SCAN-D4": 5.42, "B2GP-PLYP-D3(BJ)": 5.3}, "Hartree–Fock_orbitals_[binding_eV,kinetic_eV,electrons]": [[6.3, 19.9, 1, "moved to the ionisation energy"], [9.0, 38.8, 1], [9.2, 39.2, 3], [9.5, 39.9, 2], [12.0, 40.8, 2], [12.3, 41.2, 4], [13.2, 32.9, 2], [13.8, 32.8, 6], [14.6, 27.8, 6], [14.9, 32.2, 2], [16.0, 29.5, 2], [16.2, 33.5, 4], [16.6, 27.1, 5], [16.9, 28.2, 5], [17.7, 26.4, 2], [21.4, 37.7, 2], [22.3, 39.7, 4], [24.4, 37.4, 2], [25.8, 36.7, 4], [27.2, 37.1, 2], [31.8, 46.7, 6], [42.9, 44.2, 1], [44.1, 42.6, 5], [80.4, 33.1, 2], [305.9, 436.0, 14], [422.3, 601.9, 6]], "BEB_cross_section_Å²": {"8 eV": 1.01, "10 eV": 1.9, "12 eV": 3.19, "15 eV": 5.76, "20 eV": 11.9, "30 eV": 21.2, "50 eV": 28.9, "70 eV": 30.6, "100 eV": 29.7, "200 eV": 23.6, "500 eV": 13.8, "1000 eV": 8.37}, "its_peak": {"eV": 74, "Å²": 30.6}, "BEB_rate_coefficient_for_Maxwellian_electrons_m³_per_s": {"kT = 2 eV": {"value": 2.7e-15, "with_the_methods'_highest_and_lowest_ionisation_energies": [2.6e-15, 2.8e-15]}, "kT = 3 eV": {"value": 1.2e-14, "with_the_methods'_highest_and_lowest_ionisation_energies": [1.1e-14, 1.2e-14]}, "kT = 5 eV": {"value": 5.2e-14, "with_the_methods'_highest_and_lowest_ionisation_energies": [5.2e-14, 5.3e-14]}, "kT = 10 eV": {"value": 2.3e-13, "with_the_methods'_highest_and_lowest_ionisation_energies": [2.3e-13, 2.3e-13]}}, "on_G₀W₀'s_levels": {"G₀W₀_levels_[binding_eV,kinetic_eV,electrons,make-up]": [[5.5, 21.1, 1, "53% Hf 5d, 35% Hf 6s"], [8.1, 40.6, 2, "72% N 2p"], [8.4, 40.1, 4, "63% N 2p"], [10.9, 43.2, 4, "42% N 2p, 21% C 2p"], [11.2, 41.3, 2, "43% N 2p, 22% C 2p"], [12.4, 33.3, 2, "48% C 2p, 38% H 1s"], [13.0, 33.3, 6, "55% C 2p, 33% H 1s"], [13.8, 28.6, 6, "60% C 2p, 36% H 1s"], [13.8, 32.6, 2, "55% C 2p, 25% H 1s"], [14.7, 29.9, 2, "56% C 2p, 24% H 1s"], [15.0, 34.4, 4, "48% C 2p, 28% N 2p"], [15.3, 27.6, 5, "52% C 2p, 25% H 1s"], [15.6, 28.6, 5, "53% C 2p, 24% H 1s"], [16.2, 26.3, 2, "50% C 2p, 22% H 1s"], [19.1, 38.6, 2, "32% H 1s, 28% C 2p"], [19.7, 40.8, 4, "32% H 1s, 22% C 2p"], [21.5, 38.5, 2, "37% C 2s, 31% H 1s"], [22.7, 37.8, 4, "48% C 2s, 32% H 1s"], [23.7, 38.1, 2, "53% C 2s, 27% H 1s"], [26.9, 47.3, 6, "40% N 2s, 28% C 2s"], [38.9, 43.0, 4, "97% Hf 5p"], [39.3, 42.6, 2, "95% Hf 5p"], [71.9, 33.5, 2, "97% Hf 5s", "DFT's"], [280.0, 435.5, 14, "99% C 1s", "DFT's"], [391.3, 601.4, 6, "100% N 1s", "DFT's"]], "BEB_cross_section_Å²": {"8 eV": 0.896, "10 eV": 2.4, "12 eV": 4.14, "15 eV": 7.63, "20 eV": 15.2, "30 eV": 25.7, "50 eV": 33.8, "70 eV": 35.2, "100 eV": 33.9, "200 eV": 26.6, "500 eV": 15.4, "1000 eV": 9.32}, "its_peak": {"eV": 70, "Å²": 35.2}, "BEB_rate_coefficient_for_Maxwellian_electrons_m³_per_s": {"kT = 2 eV": 3.1e-15, "kT = 3 eV": 1.4e-14, "kT = 5 eV": 6.5e-14, "kT = 10 eV": 2.8e-13}, "agreement": "Its first level, at 5.49 eV, is 2% above ωB97M-V's vertical ionisation energy. Its peak is 15% above that on Hartree–Fock's levels, and its rate at kT = 3 eV is 23% above theirs."}, "in_ωB97M-V": {"dipole_moment_D": 0.79, "mean_polarisability_Å³": 26.1}, "atoms_in_ωB97X-D3(BJ)_Å": "Hf 0.000 0.000 0.000; C -3.212 -0.162 0.059; N -1.890 -0.742 0.130; C -1.908 -2.186 0.288; H -3.792 -0.568 -0.793; H -3.799 -0.357 0.979; H -3.149 0.929 -0.076; H -2.428 -2.499 1.213; H -0.876 -2.582 0.358; H -2.398 -2.696 -0.566; C 1.271 -2.311 -1.849; N 1.342 -1.100 -1.064; C 2.664 -0.499 -1.061; H 1.954 -3.094 -1.464; H 0.248 -2.720 -1.836; H 1.541 -2.129 -2.908; H 2.677 0.411 -0.429; H 2.992 -0.197 -2.076; H 3.431 -1.180 -0.645; C 2.083 3.642 -0.209; C 1.020 2.864 -0.987; N 0.175 2.020 -0.162; C -0.776 2.738 0.670; H 2.705 4.244 -0.892; H 2.741 2.953 0.343; H 1.630 4.331 0.521; H 0.392 3.574 -1.564; H 1.518 2.226 -1.737; H -1.469 3.360 0.068; H -1.395 2.024 1.247; H -0.293 3.394 1.417", "run_times": ["ωB97X-D3(BJ) relaxations of a neutral species, with its vibrations, and its single points in four functionals and with spin–orbit coupling, and its ions at that structure, its Hartree–Fock orbitals and its dipole in small fields, in PySCF (31 atoms): 2,382 s on 16 vCPUs (AMD EPYC).", "ωB97X-D3(BJ) single points of a neutral and its cation, with the neutral's Hartree–Fock orbitals and G0W0 levels, in PySCF (31 atoms): 782 s on 16 vCPUs (AMD EPYC)."]}